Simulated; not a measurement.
{"formula": "Sc3MoRu4", "space_group": "R-3m", "property": "optical response and colour of a metal", "method": {"name": "r²SCAN", "program": "dft", "known_error": "In our tests on 21 metals, its reflectance near 633 nm missed the measured one by 4 percentage points in the median, but by 19 to 28 in copper, TiN and AuAl₂, and in an earlier test by 38 in VN."}, "notes": ["The spectrum is that of independent particles, without local fields or spin–orbit coupling. The free electrons' damping isn't calculated, but taken as 0.1 eV. The transitions between bands are smeared by 0.1 eV, and their lifetimes, which would smooth peaks and dips, are left out.", "A reflectance is a flat surface's at normal incidence, and the colour is that of its mirror reflection in daylight. They and ε are means over polarisations. The film is free-standing and has that mean ε, and the sunlight is AM1.5G. The sphere is far smaller than the wavelength, and a value for a range is a mean over photon energy.", "The lowest plasmon is taken as the first energy at which ε₁ rises through zero with an ε₂ under 2, or under 5 if that zero is sharp. The strongest peak of energy loss can lie far higher. Over 8 eV ε₁ often grazes zero, so the plasmon can be many eV wide, and another zero could have counted. Its energy hasn't been tested against measurement."], "structure": {"cell": {"a": 4.478, "c": 21.885}, "sites": [["Sc", "3a", 0, 0, 0], ["Sc", "6c", 0, 0, 0.2513], ["Mo", "3b", 0, 0, 0.5], ["Ru", "6c", 0, 0, 0.1298], ["Ru", "6c", 0, 0, 0.3805]], "relaxed_in": "r²SCAN", "starting_structure": "a guess, made by putting other elements into another crystal's structure, and relaxing or resizing it with learned potentials"}, "values": {"unscreened_plasma_energy_of_free_electrons_eV": 4.42, "polarisation_of_plasmon_and_onset": "none, as they are those of the mean ε", "lowest_plasmon_eV": 11.27, "interband_onset_eV": null, "reflectance_percent": {"450 nm": 57, "550 nm": 59, "633 nm": 60, "650 nm": 60}, "permittivity_at_633_nm": {"ε1": 5.4, "ε2": 34}, "interband_ε2": {"0.5 eV": 23, "0.75 eV": 27, "1 eV": 24, "1.25 eV": 26, "1.5 eV": 40, "2 eV": 33, "3 eV": 23, "5 eV": 15}, "colour_CIELAB": {"L*": 81, "a*": 0, "b*": 2, "C*": 2}, "sunlight_absorbed_by_an_opaque_piece_percent": 41, "daylight_through_a_10_nm_film_percent": 14, "width_of_hyperbolic_range_eV": 0.0, "absorption_of_a_small_sphere_in_water_um2_per_um3": {"400 to 700 nm": 9.3, "700 to 1350 nm": 3.0}, "mean_interband_ε2_from_800_to_2500_nm": 28}, "ground_state": {"method": "r²SCAN", "program": "dft", "energy_above_hull_meV_per_atom": 0, "magnetic_order": "none"}, "notes_on_the_results": {"notes": ["The free electrons' plasma energy is 4.42 eV (4.4 across c and 4.5 along c). The mean ε₁ first rises through zero at 0.68 eV, but with an ε₂ of 31 that is too damped to count as a plasmon. The lowest zero that is sharp, or has little loss, is the plasmon at 11.27 eV.", "Up to 8 eV, the mean ε₂ of the transitions between bands has a local peak of 41 at 1.6 eV. It is already over 1 at 0.3 eV, the lowest energy that is looked at, so no onset is given. A clear window, in which it stays under 1 just above the plasmon, is looked for only where the plasmon lies under 5 eV.", "The absorption of a small sphere of it in water has no strong, clear peak between 0.5 and 5 eV, but rises to 37 μm² per μm³ by 5 eV. The sphere's plasmon needs ε₁ near −3.5 and a small ε₂.", "From 2.32 eV to 2.96 eV, ε₁ is negative for one polarisation and positive for another, and that is the widest of several such stretches. But to count as hyperbolic it has to be larger in size than ε₂ in both, and no such range is 0.05 eV wide. Within that stretch it comes nearest at 2.40 eV, where ε is 2.0 + 27i across c and −2.2 + 30i along c."]}, "run_times": {"this_property": ["r²SCAN single point with independent-particle optics (8 atoms, 500 k-points, 135 bands, k·p interpolation between the k-points): 90 s on 4 vCPUs (AMD EPYC)."]}}